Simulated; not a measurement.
{"formula": "ScCo3GeC", "space_group": "P6/mmm", "property": "magnetic ground state among collinear orders", "method": {"name": "r²SCAN", "program": "dft", "known_error": "On metals of V to Ni other than oxides and halides in our tests, it told rightly whether a magnet has a net moment or is an antiferromagnet in 82 of 96, made strong magnets' net moments 14% too large on average, and gave moments to 13 of 22 that have no magnetic order. Its competing phases and elements may have used any of our builds. Put on one zero, their energies agreed within 0.13 meV per atom in nine of ten, but about one magnetic run in fifty ended in another state."}, "notes": ["r²SCAN puts the magnetic metals Cr, Fe and Co too low in energy beside many of their compounds, so one that has been made can seem unstable, most of all where that element is among its competing phases."], "values": {"magnetic_order": "none", "kind_of_order_is_decided_in_this_method": true, "net_moment_μB_per_formula_unit": 0.0}, "structure": {"cell": {"a": 4.995, "c": 6.374}, "sites": [["Sc", "1a", 0, 0, 0], ["Sc", "1b", 0, 0, 0.5], ["Co", "6i", 0.5, 0, 0.3001], ["Ge", "2c", "1/3", "2/3", 0], ["C", "2d", "1/3", "2/3", 0.5]], "relaxed_in": "r²SCAN", "starting_structure": "a calculated one, made by putting other elements into a structure from the Materials Project or the Crystallography Open Database and relaxing it with the learned potential PET-OMat"}, "ground_state": {"method": "r²SCAN", "program": "dft", "energy_above_hull_meV_per_atom": 51}, "notes_on_the_results": {"notes": ["No lower state came from starting with parallel or opposed spins."]}}